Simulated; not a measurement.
{"formula": "Pa2PN5", "space_group": "C2/c", "property": "electric field gradients and quadrupole couplings", "method": {"name": "r²SCAN", "program": "dft", "known_error": "In our tests on 74 crystals, 83 quadrupole couplings of various elements lay typically 10% from the measured ones, and within 25% four times in five, though small ones can be far off."}, "notes": ["The gradients are for atoms at rest. Vzz is the tensor's principal value of largest size. A coupling is the size of eQVzz/h, for the isotope's tabulated quadrupole moment Q (Stone, IAEA, INDC(NDS)-0833, 2021). A site's number counts its element's sites in the structure's order. The gradients are calculated with harder PAW data than usual, which can change the gradients at elements other than Pa by about a tenth.", "Spin–orbit coupling is left out, which can move the gradients at and beside Pa. In our tests it moved some heavy elements' by next to nothing, and Bi's in Bi₂Se₃ by over half.", "The remaining notes are on the crystal's structure and ground state.", "Few compounds of Pa have been made, so a missing competing phase is likelier than usual.", "The gap in r²SCAN is typically 20 to 30% too narrow, by our tests."], "caution": "Some of these results are doubtful; see the notes after them.", "structure": {"cell": {"a": 14.313, "b": 6.791, "c": 10.534, "beta": 121.69}, "sites": [["Pa", "8f", 0.039, 0.2444, 0.4655], ["Pa", "8f", 0.1468, 0.383, 0.8345], ["P", "8f", 0.1801, 0.0848, 0.3106], ["N", "8f", 0.0151, 0.4084, 0.8931], ["N", "8f", 0.0897, 0.0057, 0.6453], ["N", "8f", 0.1186, 0.2855, 0.3182], ["N", "8f", 0.1945, 0.0689, 0.9395], ["N", "8f", 0.2017, 0.3654, 0.6681]], "relaxed_in": "r²SCAN", "starting_structure": "a calculated one from the Alexandria database"}, "values": {"sites": {"Pa1": {"Vzz_1e21_V_per_m2": 58.9, "asymmetry": 0.28, "Vzz_axis": "at 42° to its shortest bond (to N)"}, "Pa2": {"Vzz_1e21_V_per_m2": -43.6, "asymmetry": 0.68, "Vzz_axis": "at 73° to its shortest bond (to N)"}, "P": {"Vzz_1e21_V_per_m2": 1.1, "asymmetry": 0.85}, "N1": {"Vzz_1e21_V_per_m2": 0.78, "asymmetry": 0.7, "isotope": "14N", "quadrupole_coupling_size_MHz": 0.388, "highest_NQR_line_MHz": 0.359}, "N2": {"Vzz_1e21_V_per_m2": 1.94, "asymmetry": 0.96, "isotope": "14N", "quadrupole_coupling_size_MHz": 0.959, "highest_NQR_line_MHz": 0.949}, "N3": {"Vzz_1e21_V_per_m2": 1.72, "asymmetry": 0.81, "isotope": "14N", "quadrupole_coupling_size_MHz": 0.848, "highest_NQR_line_MHz": 0.807}, "N4": {"Vzz_1e21_V_per_m2": 2.11, "asymmetry": 0.93, "isotope": "14N", "quadrupole_coupling_size_MHz": 1.04, "highest_NQR_line_MHz": 1.02}, "N5": {"Vzz_1e21_V_per_m2": 2.63, "asymmetry": 0.13, "isotope": "14N", "quadrupole_coupling_size_MHz": 1.3, "highest_NQR_line_MHz": 1.01}}}, "ground_state": {"method": "r²SCAN", "program": "dft", "energy_above_hull_meV_per_atom": 0, "magnetic_order": "none"}, "notes_on_the_results": {"notes": ["Where the asymmetry is near 1, Vzz's sign and axis say little."]}, "run_times": {"this_property": ["r²SCAN single point with electric field gradients (32 atoms, 100 k-points, 800 eV cutoff): 2.4 min on 16 vCPUs (Intel Xeon)."]}}